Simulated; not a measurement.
{"formula": "TiSb2", "space_group": "I4/mcm", "property": "dilute substitutional solute", "of": {"solute": "Ni"}, "method": {"name": "r²SCAN supercell, relaxed in a fixed cell and corrected for its strain", "program": "dft", "known_error": "In pure non-magnetic metals, plain r²SCAN missed 22 measured heats of solution by 0.13 eV on average and up to 0.5, 32 changes of volume by 0.6 Å³ and up to 3.8, with transition metals' the worst, and 18 bindings with a vacancy by 0.07 eV and up to 0.2, and all three heats at saturation were 0.3 to 0.7 eV too high; no compound was checked."}, "notes": ["One atom of Ni took the place of one of Ti or Sb in a supercell of 48 atoms that repeats every 11.1 Å, and the atoms were relaxed in the fixed cell. Each of two unlike sites was calculated.", "The values leave out spin–orbit coupling."], "caution": "The crystal's structure or ground state is in some doubt; see the notes after the results.", "values": {"replaces": "Ti", "heat_of_solution_from_its_element_eV": 0.98, "chemical_potential_of_the_replaced_atom_for_that_heat_from_its_element_eV": -1.25, "heat_of_solution_at_saturation_eV": 1.77, "change_of_volume_Å3_per_solute_atom": -0.9}, "structure": {"cell": {"a": 6.695, "c": 5.804}, "sites": [["Ti", "4a", 0, 0, 0.25], ["Sb", "8h", 0.1518, 0.6518, 0]], "relaxed_in": "r²SCAN", "starting_structure": "a measured one from the Crystallography Open Database"}, "ground_state": {"method": "r²SCAN", "program": "dft", "energy_above_hull_meV_per_atom": 0, "magnetic_order": "none"}, "notes_on_the_results": {"notes": ["Its heat of solution on Ti is 0.98 eV, counted from ferromagnetic fcc Ni (space group Fm-3m). That is for the growth of the host that favours the solute most, with a chemical potential, counted from the element at 0 K, of −1.25 eV for Ti, in equilibrium with elemental Sb. The heat would be 1.83 eV on Sb, in the growth that favours each. So those differences needn't be site preferences. The Ni prefers the site of Ti to that of Sb by 0.97 eV where the host is grown poorest in Ti, and the site of Ti to that of Sb by 0.62 eV where it is poorest in Sb. At saturation the heat on Ti is 1.77 eV, with chemical potentials, counted from the elements at 0 K, of −0.79 eV for Ni and −1.25 eV for Ti, in equilibrium with elemental Sb and solid Ti₃Ni₄Sb₄ from OQMD. That heat depends on how stable solid Ti₃Ni₄Sb₄ really is, for which only a predicted structure was used. The higher the heat at saturation, the less dissolves.", "With the Ni on Ti, relaxing moves the nearest atoms: 2 Ti by 0.05 Å inwards; 8 Sb by between 0.07 Å inwards and 0.06 Å outwards. The Ni ends 0.60 Å off the site, and as nearest neighbours has 4 Sb at 2.53 to 2.70 Å and 2 Ti at 2.92 Å. By the cell's stress and the host's bulk modulus, each atom of Ni would shrink the crystal by 0.9 Å³, or 4% of a mean atom's volume. The Ni has next to no moment.", "On Sb the Ni would change the volume by −6.3 Å³, ends 0.98 Å off the site, and has 4 Sb at 2.59 to 2.78 Å and 2 Ti at 2.75 Å.", "No site between the atoms was calculated. Each cell was relaxed again after the Ni had been pushed 0.3 Å off its place, so that no symmetry could hold it. That lowered the cell's energy by 0.21 eV for the lone Ni on Ti and 0.36 eV for the lone Ni on Sb, and the results above are for those forms. A lower form may still have been missed. Zero-point motion and the entropy of vibrations are left out.", "The remaining notes are on the crystal's structure and ground state.", "Learned potentials relaxed some other structures of this formula and put them higher, and DFT didn't calculate them, so one may still be lower."]}, "run_times": {"this_property": ["Choice of a supercell: 2 s on 16 vCPUs (AMD EPYC).", "r²SCAN single point, 3 runs (6 atoms, 1,152 k-points): 14 to 17 s each on 4 vCPUs (AMD EPYC), summing to 47 s.", "r²SCAN single point, 8 runs (48 atoms): from 52 s (144 k-points) to 3.6 min (3×3×3 k-mesh, spin-polarised) on 16 vCPUs (AMD EPYC), summing to 19 min.", "r²SCAN relaxation in a fixed cell, 15 runs (48 atoms, 3×3×3 k-mesh): from 35 s (5 steps) to 11 min (spin-polarised, 10 steps) on 16 vCPUs, summing to 50 min.", "Together these used 18 vCPU-hours.", "Its runs, timed or not, include those on the perfect crystal, but not any shared ones behind its elements' energies and its competing phases."]}}